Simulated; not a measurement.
{"property": "formation energy and charge levels of a defect in a 2D semiconductor or insulator", "host": "monolayer PtS₂ (1T)", "formula": "PtS2", "defect": "Ti on a site of Pt", "symbol": "Ti_Pt", "series": ["Atoms on a site of Pt, in monolayer PtS₂, with what is put in changing", "Monolayers with Ti on the site of a cation, with the host changing"], "method": "Plane-wave PAW DFT in our DFT code, on a free-standing monolayer that repeats only in its plane, with no symmetry and no vibrations. r²SCAN+rVV10 made 73 rough relaxations in a cell of 36 sites at one k-point, from different sites, remade bonds, random moves and net spins, and from the lowest neutral shapes among 120 relaxations in a learned potential. The search had no starts from the learned potential PET-MAD. In 3,051 other cases its starts gave a neutral form over 0.1 eV (4% of a typical gap) below the other first starts' in 1.0%, and such a form of another defect in 2.4%. That test covered only neutral states. r²SCAN+rVV10 relaxed the lowest few at each charge in the main cell of 75 sites at Γ, and HSE06, which has no dispersion here, relaxed the lowest few of those, and each charge's shape at the next. r²SCAN+rVV10 also tried HSE06's lowest. rev-vdW-DF2 relaxed only r²SCAN+rVV10's lowest, or failing that HSE06's. Each of these three functionals has its own lattice, which is held. Forces were brought under 0.025 eV/Å. The charges from −2 to +2 were tried. The screened hybrid is a single point on HSE06's structure. It is r²SCAN with a share of exact exchange that follows the sheet's calculated screening, from 7% at short range to 100% at long range. Spin–orbit coupling is only in the values that name it, which are single points with any moment along the normal. Each listed charge's lowest state in the main cell was tested by our DFT code's search for lower electronic states. A charged cell is corrected to a lone defect by our own form of the dielectric-slab correction (after Komsa and others, Phys. Rev. X 4, 031044), with r²SCAN+rVV10's static polarisabilities and the far atoms' potentials.", "lab_check_and_known_error": "This kind missed its lab check for levels, sites and ionisation energies, and passed it for the type of doping. The levels were measured by tunnelling in Mo and W dichalcogenides on substrates, while these sheets are free, and are themselves uncertain by 0.1 to 0.35 eV. With spin–orbit shifts added, HSE06's one-electron levels missed 21 measured depths by 0.30 eV on average (14% of the gap, against a mark of 10%), mostly by being shallower, and ordered 87% of clearly different pairs rightly. Its charge transition levels missed 12 by 0.29 eV (15%), the screened hybrid's by 0.27 (14%), and both ordered only 55% rightly. HSE06 had the measured type of doping in 24 of 26 cases, and the site, shape or spin in 10 of 14, some of them measured on thicker crystals, and two hosts' ionisation energies missed by 3% on average. Before doubtful measurements were set aside those were 25 of 29, 10 of 15 and, for three hosts, 6%. No formation energy was checked against a measurement. In r²SCAN+rVV10, and mostly in Mo and W dichalcogenides, a cell about twice as large moved formation energies and levels by 0.02 eV on average (under 1% of the mean energy or gap), though a shallow carrier's can move by 0.2. In that functional VASP repeated 49 formation energies to 0.02 eV on average (0.7% of their mean size), and 99 levels to under 0.01 eV (0.3% of the gap). In 59 cases from across this kind, a search with three times the starts found an HSE06 state that was over 0.1 eV lower (4% of a typical gap) at 10 of 195 charges, by up to 0.85 eV, though at none in a Mo or W dichalcogenide.", "definitions": "A defect counts as named while its guests stay near their sites and no other atom leaves its own by most of a bond. Other defects of the same atoms, such as swaps, weren't searched in full. Charge transition levels are thermodynamic, between the lowest shapes and spins found at each charge, and include the weakly screened energy of charging a sheet in vacuum. Of the band gaps, only the screened hybrid's and G₀W₀'s have that energy too, so a level just beyond another method's edge (a negative depth) can be inside a free sheet's gap. The screened hybrid's depths can be a few tenths of an eV too large, as its gap is mostly wider than G₀W₀'s and lacks spin–orbit coupling. A substrate or a dielectric would narrow the gap, and make donors and acceptors shallower. A carrier spreads over the cell if its mean weight on the outer half of the atoms is over 60% of that on all. A charge that is only such a carrier isn't counted, and a method that doesn't hold a charge has no value for its levels. A defect that is positive at mid-gap acts as a donor, and one that is negative as an acceptor, while a neutral one may still be a deep trap. There two charges are given where a level lies within 0.1 eV, and a neutral defect's spread carrier counts as given up. The screening length is 2π times the in-plane polarisability. One-electron levels are Kohn–Sham eigenvalues above that method's valence band, aligned by the far atoms with no charge correction. They're among the ten bands on either side of the last filled one, less those that spread over the cell. Without spin or spin–orbit coupling each holds two electrons. HSE06's solid reservoirs have r²SCAN+rVV10's cells, which are scaled to its own minimum unless they hold layers, chains or molecules. In a limit that is rich in one of the host's elements, the monolayer sets the other's, and no further compound is considered. A method in which the monolayer is unstable against its elements has no such limits. Heights count from the bent sheet, and nearest atoms are in Å from the defect's middle, with z along the normal. Moments are Hirshfeld's. A small v is a vacancy.", "notes": ["HSE06 suits metals poorly, so its formation energies that rest on metallic Pt are less sure, though the levels don't rest on that. In HSE06, r²SCAN+rVV10 and rev-vdW-DF2 that metal has a cohesion of about 4.9, 6.1 and 5.9 eV an atom.", "Ti_Pt(-1) has its Ti 0.18 Å from the site in r²SCAN+rVV10, from which rev-vdW-DF2 starts, against HSE06's 0.00.", "In HSE06 the level to the charge +2 lies well inside the valence band, and isn't listed.", "In HSE06 the level to the charge -2 lies well inside the conduction band, and isn't listed.", "In HSE06 the charge +1 is stable over less than 0.15 eV, which is within the method's error."], "host_values": {"lattice_constants_Å": {"HSE06": [3.525], "r²SCAN+rVV10": [3.524], "rev-vdW-DF2": [3.551]}, "bonds_in_HSE06_Å": {"Pt–S": [2.38]}, "band_gap_eV": {"HSE06": 2.69, "screened hybrid": 3.16, "r²SCAN+rVV10": 2.06, "rev-vdW-DF2": 1.76, "r²SCAN+rVV10 with spin–orbit coupling": 2.02, "G₀W₀ from r²SCAN, on HSE06's structure": 3.03}, "valence_band_from_the_vacuum_eV": {"HSE06": -7.02, "screened hybrid": -7.26, "r²SCAN+rVV10": -6.68, "rev-vdW-DF2": -6.56, "r²SCAN+rVV10 with spin–orbit coupling": -6.6}, "static_screening_length_in_r²SCAN+rVV10_Å": 37.1, "carriers_trapped_by_the_perfect_sheet": {"about": "In the same cells and methods, the sheet with no defect was searched for a pair of holes or of electrons that traps itself, from joined atoms and broken bonds, and in HSE06 for a single carrier, from a few distortions. A positive depth means that they are lower trapped than in the band, and a negative one that the state is metastable. No barrier to trapping was calculated, and none of this was checked against a measurement.", "states": [{"carriers": "an electron", "structure_in_HSE06": "No bond is made or broken. The largest moment is 0.37 μB, on Pt.", "transition": "(0/-1)", "below_the_conduction_band_eV": {"HSE06": -0.29, "screened hybrid": 0.0}}, {"carriers": "a hole", "structure_in_HSE06": "No bond is made or broken. The largest moment is 0.27 μB, on S.", "transition": "(+1/0)", "above_the_valence_band_eV": {"HSE06": -0.38}}]}, "formation_energy_eV_per_formula_unit": {"HSE06": -1.43, "r²SCAN+rVV10": -1.1, "rev-vdW-DF2": -0.99}}, "formation_energy_when_neutral_eV": {"from hcp Ti and fcc Pt": {"HSE06": -2.45, "r²SCAN+rVV10": -2.69, "rev-vdW-DF2": -2.41}, "on the two limits": "They are lower bounds, since a guest's own compounds with the host's elements may form first, which can raise them by several eV.", "Pt-rich, with Ti from hcp Ti": {"HSE06": -2.45, "r²SCAN+rVV10": -2.69, "rev-vdW-DF2": -2.41}, "S-rich, with Ti from hcp Ti": {"HSE06": -3.89, "r²SCAN+rVV10": -3.79, "rev-vdW-DF2": -3.4}}, "charge_with_the_Fermi_level_at_mid_gap": {"HSE06": "0", "screened hybrid": "0", "r²SCAN+rVV10": "0", "rev-vdW-DF2": "0"}, "charges_stable_within_the_gap": {"HSE06": [1, 0, -1], "screened hybrid": [1, 0, -1]}, "charge_transition_levels": [{"transition": "(+1/0)", "from_the_vacuum_eV": {"HSE06": -6.96, "screened hybrid": -6.91, "r²SCAN+rVV10": -6.82, "rev-vdW-DF2": -6.72, "r²SCAN+rVV10 with spin–orbit coupling": -6.82}, "above_the_valence_band_eV": {"HSE06": 0.06, "screened hybrid": 0.35, "r²SCAN+rVV10": -0.14, "rev-vdW-DF2": -0.16, "r²SCAN+rVV10 with spin–orbit coupling": -0.22}, "below_the_conduction_band_eV": {"HSE06": 2.63, "screened hybrid": 2.81, "r²SCAN+rVV10": 2.21, "rev-vdW-DF2": 1.92, "r²SCAN+rVV10 with spin–orbit coupling": 2.24}}, {"transition": "(0/-1)", "from_the_vacuum_eV": {"HSE06": -4.72, "screened hybrid": -4.59, "r²SCAN+rVV10": -4.5, "rev-vdW-DF2": -4.57, "r²SCAN+rVV10 with spin–orbit coupling": -4.5}, "above_the_valence_band_eV": {"HSE06": 2.3, "screened hybrid": 2.68, "r²SCAN+rVV10": 2.18, "rev-vdW-DF2": 1.99, "r²SCAN+rVV10 with spin–orbit coupling": 2.1}, "below_the_conduction_band_eV": {"HSE06": 0.39, "screened hybrid": 0.48, "r²SCAN+rVV10": -0.11, "rev-vdW-DF2": -0.23, "r²SCAN+rVV10 with spin–orbit coupling": -0.08}}], "agreement_of_the_methods": "HSE06, r²SCAN+rVV10 and rev-vdW-DF2 agree on the sign of the formation energy from the elements, and span 0.28 eV, or 10% of the largest. HSE06, screened hybrid, r²SCAN+rVV10 and rev-vdW-DF2 agree on its charge at mid-gap. From the vacuum, the 4 functionals' (+1/0) levels span 0.24 eV, or 9% of HSE06's gap. From the vacuum, the 4 functionals' (0/-1) levels span 0.22 eV, or 8% of HSE06's gap.", "states": [{"charge": 1, "method": "HSE06", "net_spin_μB": 1, "structure": "One Ti lies 0.47 Å sideways from a site of Pt, with 6 S at 2.30 (×2), 2.44 (×2) and 2.60 (×2) Å and 3 Pt at 3.07 and 3.29 (×2) Å.", "largest_moments_μB": ["S 0.35", "S 0.34"], "Bader_charges_e": ["Ti +1.88"], "one_electron_levels_in_the_gap_eV": {"HSE06": ["2.47: up, empty, 45% on S, 29% on Pt, 26% on Ti", "2.51: up, empty, 48% on S, 28% on Pt, 24% on Ti", "2.56: up, empty, 58% on S, 35% on Pt, 7% on Ti", "0.91: down, empty, 84% on S, 11% on Pt, 5% on Ti", "2.47: down, empty, 44% on S, 29% on Pt, 27% on Ti", "2.52: down, empty, 47% on S, 28% on Pt, 26% on Ti", "2.61: down, empty, 60% on S, 36% on Pt, 5% on Ti"], "r²SCAN+rVV10 with spin–orbit coupling": ["0.29: empty", "1.73 (×2): empty", "1.79 (×2): empty", "1.88: empty", "1.92: empty", "1.96 (×2): empty"]}, "charge_correction_eV": 0.79, "nearest_atoms": ["Ti 0.00 0.00 0.00", "S -0.26 2.35 1.10", "S -1.91 1.40 -1.10", "S 1.64 -0.73 1.45", "S -0.19 -1.78 -1.45", "S -1.97 -0.64 1.29", "S 1.54 1.38 -1.29", "Pt 1.53 -2.66 0.00", "Pt 3.27 0.38 0.02", "Pt -1.97 -2.65 -0.02", "Pt -3.71 0.41 0.04", "Pt 1.50 3.42 -0.04", "Pt -2.01 3.49 0.00"]}, {"charge": 0, "method": "HSE06", "net_spin_μB": 0, "structure": "One Ti lies 0.22 Å sideways from a site of Pt, with 6 S at 2.38 (×2), 2.44, 2.46 and 2.52 (×2) Å and 3 Pt at 3.29, 3.38 and 3.43 Å.", "Bader_charges_e": ["Ti +1.96"], "one_electron_levels_in_the_gap_eV": {"HSE06": ["0.04 (×2): filled, 81% on S, 16% on Pt", "0.11: filled, 80% on S, 17% on Pt", "2.54 (×2): empty, 42% on S, 31% on Ti, 26% on Pt", "2.63: empty, 45% on S, 31% on Pt, 24% on Ti"], "r²SCAN+rVV10 with spin–orbit coupling": ["0.10 (×2): filled", "0.19 (×2): filled", "1.79 (×2): empty", "1.83 (×2): empty", "1.95 (×2): empty"]}, "nearest_atoms": ["Ti 0.00 0.00 0.00", "S -1.87 1.17 -1.23", "S -0.12 2.19 1.24", "S 1.70 -0.89 1.39", "S -0.12 -1.94 -1.38", "S -1.90 -0.86 1.29", "S 1.66 1.21 -1.31", "Pt 1.62 -2.86 0.00", "Pt 3.38 0.17 0.01", "Pt -1.88 -2.87 -0.01", "Pt -1.87 3.20 0.00", "Pt -3.63 0.17 0.01", "Pt 1.63 3.21 -0.02"]}, {"charge": -1, "method": "HSE06", "net_spin_μB": 1, "structure": "One Ti lies on a site of Pt, with 6 S at 2.50 Å and 6 Pt at 3.51 (×4) and 3.54 (×2) Å.", "largest_moments_μB": ["Ti 0.86"], "Bader_charges_e": ["Ti +1.78"], "one_electron_levels_in_the_gap_eV": {"HSE06": ["0.09: up, filled, 86% on S, 12% on Pt", "0.36 (×2): up, filled, 76% on S, 20% on Pt", "1.28: up, filled, 68% on Ti, 24% on S, 8% on Pt", "0.08: down, filled, 86% on S, 12% on Pt", "0.36 (×2): down, filled, 77% on S, 20% on Pt"], "r²SCAN+rVV10 with spin–orbit coupling": ["0.02 (×2): filled", "0.10 (×2): filled", "0.26 (×2): filled", "0.38 (×2): filled", "1.70: filled"]}, "charge_correction_eV": 0.83, "nearest_atoms": ["Ti 0.00 0.00 0.00", "S 1.83 -1.06 1.32", "S -1.83 1.06 -1.32", "S 1.83 1.09 -1.30", "S -0.02 -2.13 -1.29", "S 0.02 2.13 1.30", "S -1.84 -1.09 1.30", "Pt 3.51 0.01 0.01", "Pt -3.51 -0.01 -0.01", "Pt -1.75 3.05 -0.01", "Pt 1.75 -3.05 0.01", "Pt 1.77 3.07 0.00", "Pt -1.77 -3.07 0.00"], "next_states_found": [{"higher_by_eV": {"HSE06": 0.42}, "net_spin_μB": 1, "structure": "One Ti lies 0.07 Å along the normal and 0.31 Å sideways from a site of Pt, with 6 S at 2.28, 2.41 (×2), 2.51 (×2) and 2.63 Å and 4 Pt at 3.21, 3.23, 3.51 and 3.54 Å."}]}], "run_times": ["r²SCAN+rVV10 single point in our DFT code (36 atoms): 13 s on 4 vCPUs (AMD EPYC).", "r²SCAN+rVV10 rough relaxations of the search, up to eight in turn, in our DFT code, 17 runs (36 atoms): 50 to 1,028 s each on 4 vCPUs (AMD EPYC 9755).", "relaxations with a learned potential, and not DFT (36 atoms): 2 s on one shared H100.", "r²SCAN+rVV10 single point in our DFT code, 7 runs (75 atoms): 23 to 154 s each on 16 vCPUs (AMD EPYC, AMD EPYC 9755, Intel Xeon 6975P-C).", "r²SCAN+rVV10 relaxation in our DFT code, 13 runs (75 atoms): 66 to 375 s each on 16 vCPUs (AMD EPYC 9755, Intel Xeon 6975P-C).", "HSE06 single point in our DFT code (75 atoms): 12 s on one H200.", "HSE06 relaxation in our DFT code, 15 runs (75 atoms): 12 to 27 s each on one H100.", "HSE06 search for a lower electronic state in our DFT code, 5 runs (75 atoms): 20 to 54 s each on one H100.", "r²SCAN+rVV10 search for a lower electronic state in our DFT code, 7 runs (75 atoms): 188 to 503 s each on 16 vCPUs (AMD EPYC 9755, Intel Xeon 6975P-C).", "screened hybrid single point in our DFT code (75 atoms): 20 s on one H200.", "screened hybrid single point with a search for a lower electronic state in our DFT code, 5 runs (75 atoms): 29 to 135 s each on one H100.", "rev-vdW-DF2 single point in our DFT code (75 atoms): 12 s on 16 vCPUs (AMD EPYC).", "rev-vdW-DF2 relaxation with a search for a lower electronic state in our DFT code, 5 runs (75 atoms): 72 to 175 s each on 16 vCPUs (AMD EPYC 9755, Intel Xeon 6975P-C, Intel Xeon Platinum 8488C).", "r²SCAN+rVV10 spin–orbit single point in our DFT code (75 atoms): 12 s on one H200.", "r²SCAN+rVV10 spin–orbit single point with a search for a lower electronic state in our DFT code, 5 runs (75 atoms): 15 to 35 s each on one H100."]}